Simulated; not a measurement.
{"material": "amorphous SiO₂/largely crystalline HfO₂ with an oxide layer of 75% Ba and 25% Pb", "family": "dipole layers between amorphous silica and largely crystalline hafnia", "design": {"dopant": "Pb", "codopant": "Ba", "share": 75}, "added_cations_1e14_per_cm2": {"Ba": 5.44, "Pb": 1.81}, "method": "Learned potentials made this structure. NEP89 quenched the two films, and PET-MAD relaxed them, and then, with every mass set to 25 u, melted the middle of the stack at 5000 K, held it at 3200 K for 4.5 ps, cooled it to 1400 K in 9 ps and then to 100 K, and relaxed it. r²SCAN at 500 eV (PAW, Γ point, dipole correction) then relaxed it for up to 12 steps, towards 0.12 eV/Å. Atoms tagged 0 stayed where the potentials put them, and those tagged 2 moved as one body. The undoped stacks' and crystalline oxides' values were calculated beforehand in the DFT code, with the same PAW files. A threshold shift is the vacuum step of a blank, which is the same stack with a layer of HfO₂, less this stack's.", "check_against_measurements": "This method missed its check: for six elements, differences between mean shifts were 0.32 V off, where 0.25 was allowed and predicting no change gives 0.44. That supports a large change's direction, and not its size. The other quantities are unchecked. No measured shift was compared for Ba. No measured shift was compared for Pb.", "limits": "There is no silicon channel, gate metal or fixed charge, and the layer was put at the interface by hand. The potentials have no explicit long-range electrostatics. PET-MAD's energies favour large dipoles more than r²SCAN's do, so it probably exaggerates differences between layers. The slab's free faces can set its gap. The melt's height is fixed by an assumed volume for each oxide, which the added thickness mostly repeats.", "note": "This is one small glass. Its step scatters from glass to glass by 0.6 to 1.2 V, depending on the layer, so only the mean of many is a prediction. A state's shares are as the DFT code divides it among the atoms, and another division would give other shares.", "zero_of_the_shifts": "The blank only adds HfO₂ to HfO₂, which should shift nothing, yet its vacuum step lies 0.26 ± 0.05 V from that of the stack with no layer, for an unknown cause. So the zero of these shifts is unsure by about that much, and those from the blank were mostly more negative than the measured ones.", "threshold_shift_of_all_cells_V": {"mean": -1.368, "standard_error": 0.085, "cells": 128, "mean_from_the_stack_with_no_layer": -1.103}, "r2SCAN": {"vacuum_step_hafnia_less_silica_eV": 0.148, "slab_gap_eV": 2.511, "highest_filled_state_shares": {"O": 0.73, "Si": 0.01, "Hf": 0.02, "Ba": 0.04, "Pb": 0.21}, "lowest_empty_state_shares": {"O": 0.42, "Si": 0.03, "Hf": 0.0, "Ba": 0.0, "Pb": 0.55}, "threshold_shift_V": -1.808, "largest_force_left_eV_per_angstrom": 1.553, "dopants": {"Ba": {"effective_coordination_number": 5.65, "oxygen_bond_angstrom": 2.678, "share_of_its_oxygens_on_Si": 0.3, "share_of_its_oxygens_on_Hf": 0.67}, "Pb": {"effective_coordination_number": 2.66, "oxygen_bond_angstrom": 2.234, "share_of_its_oxygens_on_Si": 0.4, "share_of_its_oxygens_on_Hf": 0.4}}, "Si_O_Si_bridges": 46, "oxygens_on_one_Si": 4, "O_O_bonds": 0}, "structure_from_the_learned_potentials": {"cell_angstrom": [10.5, 10.5, 30.0], "elements": "O O O O O O Si O O O O Si O Si O O O O O O Si Si O O O Si O O Si Si O O Si O O O Si Si O O O Si O Si O Si O O O O O Si Si Si O O Si Si O Si O Si O Si O O O Si O O O Si O Hf Hf O O Hf O Hf Hf O O Hf O O Hf O O O O O Hf Hf Hf O O O O O O Hf O Hf O O O Hf O Hf O Hf Hf Hf O O Hf O O O O O O Hf O O O O O O O O Hf O O O Hf Hf O O Hf Hf O O O O Ba O Ba Ba O Pb Ba Ba O O O Pb O Ba", "tags": "0111001010010010101010111001010000101100101101000110011100100100110111011222112211222222211111112221222212221112211111212111122211211221212221111111111111111111", "positions_angstrom": [[5.513, 0.102, 5.716], [9.575, 0.72, 10.003], [0.152, 6.261, 12.352], [6.574, 7.232, 10.325], [1.048, 9.253, 6.48], [4.401, 6.578, 8.604], [4.311, 3.502, 9.877], [0.268, 1.223, 5.675], [5.358, 0.686, 12.733], [9.171, 1.807, 7.661], [7.974, 6.078, 5.547], [4.179, 1.77, 12.372], [6.774, 4.021, 6.525], [9.333, 6.546, 8.289], [8.024, 0.683, 12.15], [2.059, 8.61, 8.794], [8.797, 8.968, 11.03], [5.366, 3.629, 8.607], [9.403, 6.476, 9.908], [2.837, 3.448, 9.167], [5.231, 7.633, 9.515], [8.251, 4.642, 6.326], [4.625, 4.647, 11.0], [8.176, 6.707, 12.217], [4.258, 3.139, 13.207], [6.03, 10.327, 8.73], [4.247, 4.987, 6.562], [6.356, 0.194, 10.261], [10.263, 1.562, 8.814], [2.533, 8.292, 10.296], [8.074, 7.434, 7.734], [4.642, 2.486, 6.308], [9.298, 1.867, 6.041], [9.106, 3.44, 5.604], [1.909, 8.606, 16.792], [2.879, 0.58, 6.215], [6.545, 0.045, 11.873], [1.702, 5.875, 12.011], [4.71, 0.629, 8.19], [7.489, 8.835, 5.62], [2.063, 9.538, 11.211], [4.408, 0.924, 6.6], [2.01, 6.852, 10.718], [1.648, 0.472, 11.796], [7.22, 0.104, 7.677], [5.293, 4.325, 12.547], [5.75, 8.758, 8.493], [9.016, 5.047, 7.715], [2.831, 7.26, 6.659], [1.607, 1.718, 10.798], [0.12, 0.186, 12.354], [1.318, 0.357, 6.596], [1.547, 7.996, 7.386], [1.555, 3.235, 10.182], [2.586, 6.169, 13.271], [1.637, 4.348, 11.336], [7.268, 7.373, 6.301], [4.265, 6.544, 6.982], [6.567, 8.954, 12.254], [5.257, 3.793, 6.994], [1.049, 0.831, 8.132], [7.559, 7.938, 11.422], [5.643, 7.14, 6.34], [7.098, 10.354, 6.065], [4.344, 2.1, 10.775], [4.16, 8.287, 10.55], [0.276, 7.023, 7.669], [9.302, 10.473, 11.405], [5.484, 5.548, 13.529], [0.2, 3.067, 9.301], [8.124, 0.929, 5.403], [9.372, 5.861, 11.463], [1.921, 1.97, 20.436], [0.397, 1.88, 24.166], [0.398, 7.135, 24.164], [5.65, 3.033, 24.588], [0.448, 10.002, 18.858], [5.613, 3.743, 18.952], [9.151, 8.285, 24.589], [9.148, 9.72, 23.06], [0.4, 0.632, 20.534], [9.204, 9.834, 20.941], [2.142, 8.283, 24.59], [7.397, 7.136, 24.169], [7.397, 0.631, 22.58], [3.897, 0.631, 22.578], [2.148, 4.469, 23.068], [5.648, 8.284, 24.597], [9.148, 5.842, 24.538], [5.585, 4.736, 20.91], [6.837, 2.409, 19.71], [8.08, 10.455, 18.685], [5.438, 8.858, 19.092], [2.096, 8.559, 18.751], [7.676, 0.83, 20.423], [9.03, 7.248, 20.43], [7.401, 3.357, 22.773], [3.897, 5.882, 22.582], [0.4, 5.874, 22.585], [5.679, 10.061, 17.477], [0.399, 3.348, 22.775], [3.897, 7.133, 24.169], [5.644, 0.593, 24.534], [2.146, 9.718, 23.059], [4.125, 2.301, 19.225], [0.397, 8.598, 22.766], [2.15, 5.84, 24.539], [5.649, 4.473, 23.063], [0.651, 4.748, 18.8], [3.664, 0.776, 20.472], [8.718, 4.508, 16.0], [5.647, 9.721, 23.065], [9.151, 4.471, 23.067], [7.359, 6.12, 20.49], [5.66, 7.325, 20.612], [9.122, 4.81, 20.92], [2.244, 3.499, 19.101], [5.631, 10.243, 20.699], [2.145, 3.03, 24.596], [5.863, 3.319, 16.999], [3.898, 3.356, 22.778], [3.962, 7.553, 18.72], [2.17, 4.711, 20.945], [3.863, 6.176, 20.417], [6.564, 8.454, 15.342], [9.146, 0.59, 24.533], [3.898, 8.604, 22.78], [0.397, 0.624, 22.581], [7.114, 5.164, 18.76], [9.4, 1.886, 20.389], [7.396, 5.883, 22.585], [3.541, 10.102, 18.89], [9.191, 8.684, 18.995], [9.148, 3.032, 24.593], [5.646, 5.842, 24.537], [0.313, 7.365, 18.706], [7.398, 1.887, 24.162], [0.349, 6.004, 20.374], [7.397, 8.605, 22.778], [2.146, 0.588, 24.531], [3.896, 1.883, 24.164], [7.44, 9.663, 16.61], [2.14, 9.942, 20.994], [2.107, 7.211, 20.45], [6.607, 3.454, 12.206], [9.244, 8.687, 16.882], [0.351, 0.27, 16.38], [8.262, 0.853, 15.89], [6.705, 6.072, 16.324], [4.485, 7.821, 13.787], [9.191, 4.298, 11.442], [7.728, 3.195, 10.392], [0.346, 6.508, 16.26], [4.092, 1.36, 16.751], [2.821, 0.927, 12.847], [3.803, 4.857, 18.827], [1.744, 2.386, 17.528], [7.444, 2.89, 15.134], [7.202, 8.011, 18.472], [9.041, 3.387, 18.339]]}, "structure_after_r2SCAN": {"cell_angstrom": [10.5, 10.5, 30.0], "elements": "O O O O O O Si O O O O Si O Si O O O O O O Si Si O O O Si O O Si Si O O Si O O O Si Si O O O Si O Si O Si O O O O O Si Si Si O O Si Si O Si O Si O Si O O O Si O O O Si O Hf Hf O O Hf O Hf Hf O O Hf O O Hf O O O O O Hf Hf Hf O O O O O O Hf O Hf O O O Hf O Hf O Hf Hf Hf O O Hf O O O O O O Hf O O O O O O O O Hf O O O Hf Hf O O Hf Hf O O O O Ba O Ba Ba O Pb Ba Ba O O O Pb O Ba", "tags": "0111001010010010101010111001010000101100101101000110011100100100110111011222112211222222211111112221222212221112211111212111122211211221212221111111111111111111", "positions_angstrom": [[5.513, 0.102, 5.716], [9.584, 0.645, 9.986], [0.193, 6.222, 12.284], [6.588, 7.224, 10.409], [1.048, 9.253, 6.48], [4.401, 6.578, 8.604], [4.297, 3.523, 9.858], [0.268, 1.223, 5.675], [5.388, 0.813, 12.729], [9.171, 1.807, 7.661], [7.974, 6.078, 5.547], [4.169, 1.834, 12.314], [6.774, 4.021, 6.525], [9.333, 6.546, 8.289], [8.0, 0.628, 12.105], [2.059, 8.61, 8.794], [8.733, 8.875, 11.176], [5.366, 3.629, 8.607], [9.448, 6.446, 9.883], [2.837, 3.448, 9.167], [5.276, 7.618, 9.55], [8.251, 4.642, 6.326], [4.57, 4.699, 10.939], [8.142, 6.475, 12.178], [4.258, 3.203, 13.14], [6.03, 10.327, 8.73], [4.247, 4.987, 6.562], [6.348, 0.298, 10.218], [10.263, 1.562, 8.814], [2.563, 8.285, 10.284], [8.074, 7.434, 7.734], [4.642, 2.486, 6.308], [9.298, 1.867, 6.041], [9.106, 3.44, 5.604], [2.952, 8.668, 15.714], [2.879, 0.58, 6.215], [6.491, 0.051, 11.818], [1.751, 5.856, 11.923], [4.71, 0.629, 8.19], [7.489, 8.835, 5.62], [2.067, 9.535, 11.181], [4.408, 0.924, 6.6], [2.036, 6.828, 10.641], [1.642, 0.468, 11.728], [7.22, 0.104, 7.677], [5.29, 4.373, 12.446], [5.75, 8.758, 8.493], [9.016, 5.047, 7.715], [2.831, 7.26, 6.659], [1.588, 1.695, 10.72], [0.134, 0.173, 12.317], [1.318, 0.357, 6.596], [1.547, 7.996, 7.386], [1.545, 3.223, 10.148], [2.644, 6.088, 13.197], [1.659, 4.312, 11.313], [7.268, 7.373, 6.301], [4.265, 6.544, 6.982], [6.281, 8.986, 12.112], [5.257, 3.793, 6.994], [1.049, 0.831, 8.132], [7.478, 7.886, 11.71], [5.643, 7.14, 6.34], [7.098, 10.354, 6.065], [4.324, 2.116, 10.726], [4.166, 8.306, 10.507], [0.276, 7.023, 7.669], [9.286, 10.383, 11.412], [5.571, 5.587, 13.397], [0.191, 3.076, 9.267], [8.124, 0.929, 5.403], [9.402, 5.79, 11.411], [2.85, 1.875, 19.237], [1.315, 1.759, 22.93], [1.316, 7.014, 22.928], [6.568, 2.912, 23.351], [1.321, 9.953, 17.669], [6.549, 3.651, 17.72], [10.07, 8.164, 23.352], [10.067, 9.599, 21.824], [1.312, 0.583, 19.318], [10.117, 9.745, 19.703], [3.061, 8.162, 23.354], [8.315, 7.015, 22.933], [8.315, 0.51, 21.343], [4.815, 0.51, 21.341], [3.066, 4.348, 21.831], [6.566, 8.163, 23.36], [10.066, 5.721, 23.301], [6.507, 4.639, 19.659], [7.698, 2.264, 18.507], [8.577, 10.112, 17.566], [6.466, 8.715, 17.878], [3.041, 8.542, 17.738], [8.516, 0.696, 19.246], [9.99, 7.135, 19.306], [8.319, 3.236, 21.536], [4.816, 5.761, 21.346], [1.319, 5.752, 21.348], [6.434, 9.4, 15.877], [1.317, 3.227, 21.539], [4.815, 7.012, 22.932], [6.563, 0.472, 23.298], [3.065, 9.597, 21.823], [5.047, 2.224, 18.044], [1.316, 8.476, 21.53], [3.068, 5.719, 23.302], [6.567, 4.352, 21.827], [1.592, 4.677, 17.565], [4.615, 0.691, 19.263], [9.682, 4.465, 14.876], [6.565, 9.6, 21.829], [10.07, 4.35, 21.83], [8.278, 6.044, 19.224], [6.547, 7.233, 19.406], [10.054, 4.689, 19.662], [3.179, 3.408, 17.891], [6.539, 10.117, 19.52], [3.064, 2.909, 23.359], [6.842, 3.142, 15.796], [4.816, 3.235, 21.542], [4.889, 7.476, 17.473], [3.108, 4.606, 19.707], [4.805, 6.056, 19.188], [8.036, 8.359, 13.806], [10.065, 0.469, 23.296], [4.817, 8.483, 21.543], [1.315, 0.503, 21.345], [8.062, 5.001, 17.533], [10.26, 1.731, 19.08], [8.315, 5.762, 21.348], [4.592, 10.038, 17.674], [10.097, 8.559, 17.876], [10.066, 2.911, 23.356], [6.564, 5.721, 23.301], [1.287, 7.341, 17.607], [8.316, 1.766, 22.926], [1.284, 5.897, 19.175], [8.315, 8.484, 21.542], [3.064, 0.467, 23.295], [4.815, 1.762, 22.927], [8.451, 9.515, 15.348], [3.066, 9.815, 19.691], [3.084, 7.118, 19.297], [6.575, 3.492, 12.016], [10.201, 8.63, 15.793], [1.3, 0.239, 15.26], [9.213, 0.806, 14.94], [7.73, 5.992, 15.035], [4.802, 7.842, 14.352], [9.249, 4.215, 11.346], [7.756, 3.182, 10.245], [1.105, 6.27, 15.2], [5.048, 1.232, 15.656], [2.813, 0.972, 12.78], [4.737, 4.758, 17.565], [2.686, 2.246, 16.365], [8.427, 2.775, 14.062], [8.18, 7.642, 17.389], [9.952, 3.294, 17.185]]}, "run_times": ["melt and quench of 2 cells with the learned potential PET-MAD, 64 runs (160 atoms): 2,989 to 5,808 s each on 4 vCPUs (AMD EPYC, Intel Xeon).", "r²SCAN relaxation, 128 runs (160 atoms): 133 to 1,210 s each on 16 vCPUs (AMD EPYC, Intel Xeon).", "HSE06 single point, 4 runs (160 atoms): 426 to 1,100 s each on 16 vCPUs (AMD EPYC, Intel Xeon)."]}